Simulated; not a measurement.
{"subject": "a clean grain boundary", "material": "MgO (rock salt)", "boundary": "Σ33 (441)[1-10] symmetric tilt boundary", "method": "Plane-wave PAW DFT in our DFT code, at 0 K, without vibrations or spin–orbit coupling. The cell is a periodic bicrystal of 166 atoms, with two equivalent boundaries about 15 Å apart. r²SCAN relaxed its atoms (to 0.01 eV/Å, from a shaken start in place of the program's test for saddles) and its third vector, with the other two held at r²SCAN's bulk lattice. The boundary's energy is the bicrystal's excess over the perfect crystal, on the same k-points in the plane. The work of separation is the energy to part one boundary into two faces in 2 times its repeat (as those in its own had no gap), so it has no plastic work and no larger reconstruction. The faces are as the cut leaves them, and may keep part of the boundary. r²SCAN relaxed the faces on a coarser mesh, and their energy is on one as fine as the bicrystal's. The values in HSE06 and PBEsol are single points on r²SCAN's structures, scaled evenly to each method's own bulk volume. The bicrystal's mesh has 8 k-points (6 in HSE06), a Gaussian smearing of 0.01 eV is extrapolated to none, and the smooth cutoff's middle is 540 eV in r²SCAN, 510 eV in HSE06 and 510 eV in PBEsol. The search for lower electronic states was on for these energies.", "search": "Potentials only proposed the structures. 655 trials, many with annealing, varied the grains' slide and the boundary's number of atoms, in one coincidence cell alone, at the crystal's own composition. Most ran on the learned potential NEP89, and the learned potential PET-MAD ranked the best. The first two searches, which were independent, ended on the same energy. r²SCAN relaxed 3 candidates, and this is the lowest that ended soundly, or the simplest within 0.003 J/m² plus 0.7% of it. The cut is the weakest that the potential found among 150 flat and wavy ones, with the two weakest compared in r²SCAN.", "lab_check": "Too few measurements could be compared to pass or fail our energies of oxides' boundaries. The mean error of r²SCAN was 0.83 J/m² for 2 loosely measured polycrystals, MgO and Al₂O₃ (45% of their size). Two or three ordered boundaries stood for each.", "our_tests": "These are of samples from all our crystals. Of 62 boundaries searched again, about three times as long and from other seeds, 4 fell by 3 to 5% in energy and no other by over 1%. In 30, grains 1.7 times as thick changed the energy by 1.3% on average (at most 6.5%), and the excess volume by 0.03 Å (10% of its mean). Relaxing 13 again, with no symmetry and the program's own tolerances and test for saddles, left 12 within 0.5%, while one grain of the other transformed. On six, VASP's r²SCAN was within 3% of our DFT code's in the work of separation, and in the energy within 4%, or 0.003 J/m² for a twin of 0.02.", "doubts": ["Its work of separation is an upper bound, as a larger repeat or a further search may find a weaker cut.", "Some of these results are doubtful; see the notes after them."], "geometry": {"relation": "The upper grain is the lower one turned by 180° about the boundary's normal.", "disorientation_deg": 20.1, "lower_grain's_directions": {"x": "[1-10]", "y": "[11-8]"}, "r²SCAN_lattice_constants_A": [4.204, 4.204, 4.204], "in_series": ["symmetric tilt about [1-10], at 159.9° (the tilt angle, which is 0° on (001))"]}, "boundary_energy_J_m2": {"r²SCAN": 2.248, "HSE06": 2.216, "PBEsol": 2.094}, "work_of_separation_J_m2": {"r²SCAN": 2.03, "HSE06": 1.77, "PBEsol": 1.91}, "agreement": "The methods agree on the sign of the boundary's energy, and span 7% of r²SCAN's value. The methods agree on the sign of the work of separation, and span 13% of r²SCAN's value.", "r²SCAN_plain_faces": {"about": "r²SCAN relaxed the perfect crystal's slab, 14 Å thick or more and in its smallest repeat, at the flat cut on this plane that the potential found weakest. Where the grains' planes differ, it's the mean of their two slabs. Those faces may be polar, and then lie far above the reconstructed ones that a real crystal would have. The work to those faces is the work of that cleaving less the boundary's energy.", "work_of_cleaving_the_perfect_crystal_J_m2": 6.12, "work_of_separation_to_those_faces_J_m2": 3.87}, "r²SCAN_form": {"about": "A bond joins unlike atoms within 2.63 Å, so any between like atoms go uncounted. An atom is disturbed if its nearest shells, of twelve or more atoms, lie, as a root mean square, over a tenth of the shortest bond from their places in either grain. A hole's radius is the distance from its middle to the nearest nucleus. Counts are for one boundary.", "excess_volume_A3_per_A2": 0.26, "repeat_in_coincidence_cells": 1, "repeat's_area_A2": 50.8, "the_boundary's_plane_is": "a glide plane", "disturbed_atoms_per_nm2": 47.3, "net_bonds_missing_per_nm2": 11.8, "bonds_cut_in_separation_per_nm2": 32.5, "shortest_distances_A": {"bicrystal": {"Mg–Mg": 2.55, "Mg–O": 1.95, "O–O": 2.6}, "bulk": {"Mg–Mg": 2.97, "Mg–O": 2.1, "O–O": 2.97}}, "roomiest_hole's_radius_A": {"bicrystal": 1.87, "bulk": 1.82}}, "r²SCAN_sites": {"about": "The 12 most disturbed of the boundary's unlike sites, and then the bulk's.", "columns": ["element", "height_over_the_boundary_A", "in_each_repeat", "bonds", "shortest_bond_A", "mean_bond_A", "voronoi_volume_A3", "bader_charge_e"], "rows": [["O", 0.65, 2, 5, 1.95, 1.98, 9.2, -1.72], ["Mg", 0.61, 2, 5, 1.95, 1.99, 9.4, 1.72], ["O", 1.3, 2, 4, 2.0, 2.05, 12.0, -1.71], ["Mg", 1.37, 2, 4, 2.0, 2.05, 12.0, 1.73], ["Mg", 1.9, 2, 6, 2.0, 2.09, 8.9, 1.74], ["Mg", 0.85, 2, 6, 2.0, 2.17, 10.2, 1.75], ["O", 1.9, 2, 6, 2.03, 2.1, 9.1, -1.75], ["O", 0.84, 2, 6, 2.0, 2.18, 10.3, -1.75], ["O", 0.76, 2, 6, 2.0, 2.09, 9.1, -1.74], ["Mg", 0.77, 2, 6, 1.99, 2.09, 9.1, 1.74], ["Mg", 2.71, 2, 6, 2.04, 2.12, 9.4, 1.74], ["O", 2.76, 2, 6, 2.04, 2.11, 9.3, -1.75], ["Mg", "bulk", null, 6, 2.1, 2.1, 9.3, 1.74], ["O", "bulk", null, 6, 2.1, 2.1, 9.3, -1.74]]}, "band_edges_eV": {"about": "The bicrystal's levels are of its sampled k-points alone, which can miss their extremes by tenths of an eV, and a level within about 0.05 eV of an edge can't be told from it. The grains' edges are the perfect crystal's, aligned by the potentials at the atoms in their middles, and where the grains differ, the edge nearer to midgap is taken, and their offset alone narrows the cell's gap. A level beyond its edge, or a gap wider than the crystal's, comes from that sampling or the thin grains, and means only that no level was found in the gap there.", "r²SCAN": {"gap": 3.42, "the_perfect_crystal's_gap": 5.69, "highest_filled_level_over_the_valence_edge": 1.05, "lowest_empty_level_over_the_conduction_edge": -1.2}, "HSE06": {"gap": 4.3, "the_perfect_crystal's_gap": 6.55, "highest_filled_level_over_the_valence_edge": 1.01, "lowest_empty_level_over_the_conduction_edge": -1.22}, "PBEsol": {"gap": 2.64, "the_perfect_crystal's_gap": 4.62, "highest_filled_level_over_the_valence_edge": 0.99, "lowest_empty_level_over_the_conduction_edge": -0.96}}, "r²SCAN_other_forms": [{"repeat_in_coincidence_cells": 1, "boundary_energy_J_m2": 2.351, "excess_volume_A3_per_A2": 0.24}, {"repeat_in_coincidence_cells": 1, "boundary_energy_J_m2": 2.418, "excess_volume_A3_per_A2": 0.44}], "r²SCAN_structure": {"about": "The relaxed bicrystal, in Cartesian Å. One boundary lies at z = 15.44, and the other at about -1.", "cell": [[2.973, 0.0, 0.0], [0.0, 17.076, 0.0], [1.486, 2.333, 30.888]], "atoms": ["Mg 1.49 9.20 0.06", "O 2.97 0.67 0.10", "O 1.49 7.20 0.21", "Mg 2.97 15.76 0.22", "O 2.97 13.66 0.29", "Mg 1.49 5.10 0.30", "O 1.49 3.15 0.76", "Mg 2.97 11.73 0.82", "Mg 1.49 1.15 1.35", "O 2.97 9.69 1.35", "Mg 2.97 7.39 1.65", "O 1.49 15.94 1.66", "O 2.97 5.42 1.90", "Mg 1.49 13.97 1.92", "Mg 2.97 3.39 2.16", "O 1.49 11.93 2.21", "Mg 1.49 9.86 2.77", "O 2.97 1.32 2.77", "O 1.49 7.77 3.06", "Mg 2.97 16.30 3.07", "Mg 1.49 5.63 3.38", "O 2.97 14.18 3.40", "O 1.49 3.63 3.76", "Mg 2.97 12.18 3.80", "Mg 1.49 1.58 4.17", "O 2.97 10.12 4.18", "Mg 2.97 8.00 4.53", "O 1.49 16.54 4.54", "O 2.97 5.95 4.86", "Mg 1.49 14.49 4.88", "Mg 2.97 3.87 5.21", "O 1.49 12.41 5.24", "O 2.97 1.82 5.64", "Mg 1.49 10.36 5.65", "O 1.49 8.28 5.98", "Mg 2.97 16.82 5.98", "Mg 1.49 6.19 6.32", "O 2.97 14.73 6.34", "O 1.49 4.15 6.71", "Mg 2.97 12.68 6.73", "Mg 1.49 2.07 7.08", "O 2.97 10.61 7.10", "O 1.49 17.08 7.45", "Mg 2.97 8.54 7.45", "O 2.97 6.47 7.80", "Mg 1.49 15.00 7.81", "Mg 2.97 4.39 8.16", "O 1.49 12.93 8.18", "O 2.97 2.34 8.55", "Mg 1.49 10.88 8.57", "Mg 2.97 17.33 8.91", "O 1.49 8.79 8.91", "Mg 1.49 6.72 9.24", "O 2.97 15.26 9.25", "O 1.49 4.66 9.65", "Mg 2.97 13.20 9.68", "Mg 1.49 2.59 10.01", "O 2.97 11.12 10.03", "O 1.49 17.61 10.36", "Mg 2.97 9.07 10.36", "O 2.97 6.95 10.71", "Mg 1.49 15.49 10.72", "Mg 2.97 4.89 11.09", "O 1.49 13.45 11.13", "O 2.97 2.90 11.49", "Mg 1.49 11.44 11.51", "Mg 2.97 17.86 11.82", "O 1.49 9.31 11.83", "O 2.97 15.76 12.12", "Mg 1.49 7.22 12.12", "O 1.49 5.15 12.68", "Mg 2.97 13.69 12.73", "Mg 1.49 3.11 12.98", "O 2.97 11.66 12.99", "O 1.49 1.14 13.23", "Mg 2.97 9.69 13.25", "O 2.97 7.39 13.54", "Mg 1.49 15.92 13.55", "Mg 2.97 5.35 14.07", "O 1.49 13.92 14.14", "Mg 1.49 11.98 14.59", "O 2.97 3.42 14.60", "Mg 2.97 1.32 14.67", "O 1.49 9.87 14.69", "O 2.97 16.40 14.79", "Mg 1.49 7.88 14.84", "Mg 1.49 16.42 16.05", "O 2.97 7.87 16.10", "O 1.49 1.34 16.20", "Mg 2.97 9.85 16.21", "O 2.97 11.96 16.29", "Mg 1.49 3.44 16.30", "O 1.49 5.39 16.75", "Mg 2.97 13.89 16.81", "Mg 1.49 7.39 17.34", "O 2.97 15.93 17.35", "Mg 2.97 18.22 17.64", "O 1.49 9.67 17.66", "O 2.97 3.12 17.89", "Mg 1.49 11.65 17.91", "Mg 2.97 5.15 18.15", "O 1.49 13.69 18.20", "Mg 1.49 15.76 18.77", "O 2.97 7.22 18.77", "O 1.49 17.85 19.06", "Mg 2.97 9.32 19.06", "Mg 1.49 2.90 19.37", "O 2.97 11.43 19.39", "O 1.49 4.91 19.76", "Mg 2.97 13.44 19.79", "Mg 1.49 6.96 20.17", "O 2.97 15.50 20.17", "O 1.49 9.07 20.53", "Mg 2.97 17.61 20.53", "O 2.97 2.59 20.86", "Mg 1.49 11.13 20.87", "Mg 2.97 4.66 21.20", "O 1.49 13.20 21.22", "O 2.97 6.72 21.64", "Mg 1.49 15.26 21.65", "Mg 2.97 8.80 21.98", "O 1.49 17.33 21.98", "Mg 1.49 2.34 22.32", "O 2.97 10.88 22.33", "O 1.49 4.40 22.69", "Mg 2.97 12.94 22.71", "Mg 1.49 6.47 23.07", "O 2.97 15.01 23.09", "O 1.49 8.53 23.45", "Mg 2.97 17.07 23.46", "O 2.97 2.08 23.80", "Mg 1.49 10.61 23.80", "Mg 2.97 4.15 24.13", "O 1.49 12.69 24.14", "O 2.97 6.20 24.56", "Mg 1.49 14.74 24.58", "Mg 2.97 8.28 24.91", "O 1.49 16.82 24.92", "O 2.97 10.34 25.25", "Mg 1.49 18.87 25.25", "O 1.49 3.91 25.61", "Mg 2.97 12.45 25.62", "Mg 1.49 5.97 25.99", "O 2.97 14.50 26.03", "O 1.49 7.97 26.39", "Mg 2.97 16.51 26.41", "Mg 1.49 10.09 26.72", "O 2.97 18.64 26.72", "O 1.49 12.19 27.01", "Mg 2.97 3.65 27.01", "O 2.97 5.72 27.58", "Mg 1.49 14.26 27.63", "Mg 2.97 7.76 27.87", "O 1.49 16.29 27.89", "O 2.97 9.73 28.12", "Mg 1.49 18.26 28.14", "O 1.49 3.48 28.43", "Mg 2.97 12.02 28.44", "Mg 1.49 5.52 28.97", "O 2.97 14.02 29.03", "Mg 2.97 15.97 29.48", "O 1.49 7.45 29.50", "Mg 1.49 9.56 29.57", "O 2.97 18.07 29.58", "O 1.49 11.54 29.68", "Mg 2.97 2.99 29.73"]}, "notes_on_the_results": {"doubts": ["Its faces are lower in a repeat twice as long, in which polar ones can be neutral, and the work is to those. "]}, "run_times": ["search for the boundary's low forms, on the learned potential NEP89 (in LAMMPS) and the learned potential PET-MAD, 2 runs: 598 to 601 s each on 16 vCPUs (AMD EPYC).", "r²SCAN relaxation of the bulk, in our DFT code (2 atoms): 5 s on 16 vCPUs (AMD EPYC).", "r²SCAN relaxation of one form of the boundary, with single points of it and of the perfect crystal, in our DFT code, 3 runs (164 to 166 atoms): 77 to 268 s each on 16 vCPUs (AMD EPYC, Intel Xeon).", "r²SCAN single points of the bicrystal and the perfect crystal, in our DFT code (166 atoms): 174 s on 16 vCPUs (AMD EPYC).", "search for the weakest cut, on the learned potential PET-MAD, 2 runs (166 to 332 atoms): 323 to 341 s each on 16 vCPUs (AMD EPYC).", "r²SCAN relaxation and single point of the cleaved cell, in our DFT code, 2 runs (166 atoms): 434 to 643 s each on 32 vCPUs (Intel Xeon).", "r²SCAN relaxation and single point of the cleaved cell, in our DFT code, 3 runs (78 to 332 atoms): 27 to 73 s each on one H100.", "HSE06 relaxation of the bulk, in our DFT code (2 atoms): 25 s on 16 vCPUs (AMD EPYC).", "HSE06 single points of the bicrystal and the perfect crystal, in our DFT code (166 atoms): 76 s on one H100.", "HSE06 single point of the cleaved cell, in our DFT code (332 atoms): 123 s on one H100.", "PBEsol relaxation of the bulk, in our DFT code (2 atoms): 5 s on 16 vCPUs (AMD EPYC).", "PBEsol single points of the bicrystal and the perfect crystal, in our DFT code (166 atoms): 16 s on one H100.", "PBEsol single point of the cleaved cell, in our DFT code (332 atoms): 16 s on one H100.", "r²SCAN single points of the bicrystal and the perfect crystal, in our DFT code, 2 runs (164 to 166 atoms): 16 s each on one H100.", "search for the perfect crystal's weakest flat cut, on the learned potential PET-MAD (78 atoms): 33 s on 8 vCPUs (Intel Xeon)."]}